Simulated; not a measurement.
{"formula": "Hf2Zr8MnSb5", "space_group": "I422", "property": "relaxed structure and formation energy", "method": {"name": "r²SCAN", "program": "dft", "known_error": "On magnetic metals in our tests, it missed measured formation enthalpies by 0.08 eV per atom and volumes by 2% on average. Its competing phases and elements may have used any of our builds. Put on one zero, their energies agreed within 0.13 meV per atom in nine of ten, but about one magnetic run in fifty ended in another state."}, "notes": ["A learned potential took the relaxation's first steps, and DFT finished it. No distortion of lower symmetry was looked for, except any that an order of spins or orbitals brings, so the crystal may be unstable against one.", "The values with spin–orbit coupling rest on a further run, with no atom moved and the spins started along c. All the others leave it out.", "The hull is built from a list of measured and predicted phases of these elements, in the same method. Most of those were relaxed by a learned potential and then loosely by DFT, which in a few left the potential's cell as it was.", "In our tests the cohesive energies of 22 transition metals missed by 0.4 eV per atom on average, and a compound carries its elements' errors in proportion.", "The states at the Fermi level are averaged over about 0.1 eV.", "A label such as Sb1 counts that element's sites, in the structure's order.", "Our list of phases has no other structure of this formula, so none was compared.", "r²SCAN can give a metal moments that are too large, or that the real one lacks, and can choose the wrong order."], "structure": {"cell": {"a": 11.154, "c": 5.579}, "sites": [["Hf", "4c", 0, 0.5, 0], ["Zr", "16k", 0.0777, 0.2186, 0.2429], ["Mn", "2a", 0, 0, 0], ["Sb", "2b", 0, 0, 0.5], ["Sb", "8j", 0.162, 0.662, 0.25]], "relaxed_in": "r²SCAN", "before_relaxation": {"source": "a calculated one, made by putting other elements into a structure from the Materials Project or the Crystallography Open Database and relaxing it with the learned potential PET-OMat", "space_group": "I422", "cell": {"a": 11.174, "c": 5.549}, "sites": [["Hf", "4c", 0, 0.5, 0], ["Zr", "16k", 0.0764, 0.2167, 0.2391], ["Mn", "2a", 0, 0, 0], ["Sb", "2b", 0, 0, 0.5], ["Sb", "8j", 0.1626, 0.6626, 0.25]]}}, "values": {"formation_energy_eV_per_atom": -0.679, "energy_above_hull_meV_per_atom": 5, "cohesive_energy_eV_per_atom": 5.32, "band_gap_eV": 0.0, "states_at_fermi_level_per_eV_per_atom": 0.68, "unenhanced_sommerfeld_coefficient_mJ_per_K2_per_mol_of_atoms": 1.59, "density_g_per_cm3": 8.38, "volume_Å3_per_atom": 21.69, "magnetic_order": "antiferromagnetic", "kind_of_order_is_decided_in_this_method": true, "net_moment_μB_per_formula_unit": 0.0, "formation_energy_with_spin_orbit_eV_per_atom": -0.679, "band_gap_with_spin_orbit_eV": 0.0, "states_at_fermi_level_with_spin_orbit_per_eV_per_atom": 0.68, "dimensions_of_bonding": 3, "is_polar": false, "nearest_neighbours_Å": {"Hf–Hf": 2.79, "Mn–Sb": 2.79, "Hf–Sb": 2.91, "Zr–Mn": 2.92}, "neighbours": {"Hf": "2 Hf at 2.79 Å, 4 Sb at 2.91 Å and 8 Zr (4 at 3.53 and 4 at 3.56 Å)", "Zr": "1 Mn at 2.92 Å, 5 Sb at 2.96 to 3.27 Å, 7 Zr at 3.21 to 3.66 Å and 2 Hf at 3.53 and 3.56 Å", "Mn": "2 Sb at 2.79 Å and 8 Zr at 2.92 Å", "Sb1": "2 Mn at 2.79 Å and 8 Zr at 2.96 Å", "Sb2": "2 Hf at 2.91 Å and 8 Zr at 2.97 to 3.27 Å"}, "shortest_distances_of_other_pairs_Å": {"Sb–Sb": 3.94}, "lowest_mixture_of_other_formulas": [{"formula": "Hf3Zr3MnSb2", "space_group": "P-62m", "share_of_atoms": 0.368, "formation_energy_eV_per_atom": -0.531, "structure_is_from": "OQMD"}, {"formula": "Zr10Sb7", "space_group": "P-31m", "share_of_atoms": 0.358, "formation_energy_eV_per_atom": -0.831, "structure_is_from": "our own calculations"}, {"formula": "Zr10MnSb5", "space_group": "I422", "share_of_atoms": 0.267, "formation_energy_eV_per_atom": -0.714, "structure_is_by_analogy": true}, {"formula": "HfMn2", "space_group": "P6_3/mmc", "share_of_atoms": 0.007, "formation_energy_eV_per_atom": -0.192, "structure_is_from": "the Materials Project"}], "energy_above_that_mixture_meV_per_atom": 5}, "notes_on_the_results": {"notes": ["The formation energy is relative to hcp Hf, ω-Zr (lower in r²SCAN than its usual form), antiferromagnetic δ-Mn (lower in r²SCAN than its usual form) and rhombohedral Sb."]}, "run_times": {"relaxation_and_ground_state": ["The learned potential PET-OMat, first guess at the structure, which DFT may not use (16 atoms): 9 s on 4 vCPUs (AMD EPYC).", "r²SCAN single point, 5 runs (spin-polarised): from 18 s (16 atoms, 24 k-points) to 2.3 min (32 atoms, 80 k-points, light settings) on 4 vCPUs, summing to 6.8 min.", "r²SCAN single point (32 atoms, 96 k-points, spin-polarised, light settings): 2.6 min on 16 vCPUs (Intel Xeon).", "r²SCAN single point, 2 runs (32 atoms, spin-polarised): 5 s (80 k-points, light settings) and 6 s (160 k-points) on one H100 GPU.", "r²SCAN relaxation (16 atoms, 160 k-points, spin-polarised, 6 steps): 85 s on 16 vCPUs (Intel Xeon).", "r²SCAN relaxation (32 atoms, 72 k-points, spin-polarised, 4 steps): 2.5 min on 4 vCPUs (AMD EPYC 9R45).", "r²SCAN single point with band energies (32 atoms, 160 k-points, bands at 60 k-points, spin-polarised): 3.4 min on 16 vCPUs (AMD EPYC).", "r²SCAN single point with density of states (32 atoms, 32 k-points, 256-point k-mesh for the density of states, spin-polarised): 2.5 min on 4 vCPUs (Intel Xeon 6975P-C).", "r²SCAN+SOC single point with density of states (32 atoms, 32 k-points, 256-point k-mesh for the density of states): 55 min on 16 vCPUs (Intel Xeon).", "Together these used 17 vCPU-hours and 11 s of an H100."]}}